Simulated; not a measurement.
{"formula": "Y4Fe3In16", "space_group": "P4/mmm", "property": "magnetic ground state among collinear orders", "method": {"name": "r²SCAN", "program": "dft", "known_error": "On metals of V to Ni other than oxides and halides in our tests, it told rightly whether a magnet has a net moment or is an antiferromagnet in 82 of 96, made strong magnets' net moments 14% too large on average, and gave moments to 13 of 22 that have no magnetic order. Its competing phases and elements may have used any of our builds. Put on one zero, their energies agreed within 0.13 meV per atom in nine of ten, but about one magnetic run in fifty ended in another state."}, "notes": ["The moments are spins alone, and a site's is that within a sphere whose radius is about 0.4 of its atom's shortest bond.", "A label such as Fe1 counts that element's sites, in the structure's order.", "r²SCAN puts the magnetic metals Cr, Fe and Co too low in energy beside many of their compounds, so one that has been made can seem unstable, most of all where that element is among its competing phases.", "Plain r²SCAN's moments in the antiferromagnetic metals that we tested were about right where the measured ones are large, but 1 to 2 μB too high where those are about 2 μB or less. Plain r²SCAN also gives moments, small or large, to many metals that have no magnetic order."], "caution": "Some of these results are doubtful; see the notes after them.", "structure": {"cell": {"a": 6.59, "c": 12.205}, "sites": [["Y", "4i", 0, 0.5, 0.1912], ["Fe", "1a", 0, 0, 0], ["Fe", "2e", 0, 0.5, 0.5], ["In", "2g", 0, 0, 0.2133], ["In", "2h", 0.5, 0.5, 0.1961], ["In", "4j", 0.2755, 0.2755, 0], ["In", "8r", 0.2513, 0.2513, 0.3796]], "relaxed_in": "r²SCAN", "starting_structure": "a guess, made by putting other elements into a known structure and scaling its cell"}, "values": {"magnetic_order": "antiferromagnetic", "kind_of_order_is_decided_in_this_method": true, "net_moment_μB_per_formula_unit": 0.0, "site_moments_μB": {"Fe1": [2.47, -2.47], "Fe2": [2.59, -2.59]}, "list_of_orders": [{"order": "the ground state's order (spins opposed in all of the Fe2–Fe2 pairs at 4.66 Å and half of the Fe1–Fe2 pairs at 6.94 Å)", "energy_meV_per_magnetic_atom": -75}, {"order": "spins opposed in none of the Fe2–Fe2 pairs at 4.66 Å and all of the Fe1–Fe2 pairs at 6.94 Å", "energy_meV_per_magnetic_atom": -31}, {"order": "spins opposed in half of the Fe2–Fe2 pairs at 4.66 Å and half of the Fe1–Fe2 pairs at 6.94 Å", "energy_meV_per_magnetic_atom": -27}, {"order": "parallel spins", "energy_meV_per_magnetic_atom": 0}]}, "ground_state": {"method": "r²SCAN", "program": "dft", "energy_above_hull_meV_per_atom": 75}, "notes_on_the_results": {"notes": ["By their coarse meshes of k-points, the list's energies can be several meV off.", "Spins are opposed in all of the Fe2–Fe2 pairs at 4.66 Å and in none of the Fe1–Fe1 pairs at 6.59 Å.", "This is the lowest state found from 12 collinear starts. The list's distances and energies, per Fe, are from rougher runs with fewer k-points, on the structure relaxed from parallel spins. With the two compared states relaxed and with the full k-points, this state lies 74 meV per Fe below parallel spins. The list leaves out further states, from −69 up.", "In its magnetic order, a distortion shifts atoms by up to 0.02 Å, which is averaged out in the structure that is given."]}}